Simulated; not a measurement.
{"reaction": "ZnEt2(CO) → ZnEt2 + CO", "what": "Loss of CO from carbonyldiethylzinc as a neutral molecule, in the gas", "ligands": {"Et": "ethyl", "CO": "carbonyl"}, "about": "Each species is calculated as one uncharged molecule in vacuum, in its lowest form found, whatever its form in a real solid, liquid or vapour. Molecules are chosen to fill series, and some have never been made.", "series": ["Loss of L from ZnEt2L as a neutral molecule, in the gas", "Loss of CO from Zn(CO)Z2 as a neutral molecule, in the gas"], "method": {"program": "The DFT code, in Gaussian basis sets, with all electrons and scalar relativity (X2C).", "structures": "Shapes, conformers and spins were searched with the learned potential OrbMol-v2. The lowest few of each spin were then relaxed in PBE0-D3(BJ), which also gave the harmonic vibrations. That used x2c-TZVPPall on C and H, and the energies' basis on other atoms.", "energies": "Single points on those structures, each with a search for lower electronic states, in x2c-TZVPPall (quadruple zeta from K on) with added diffuse functions, and with no counterpoise correction. Open shells are unrestricted, and so is a singlet where that lowers it. Each species has the spin that is lowest in ωB97M-V, which is the main method. ωB97M(2) is a double hybrid.", "CCSD(T)": "On restricted Hartree–Fock orbitals, in x2c-TZVPPall, plus MP2's change on going to x2c-QZVPPall with added diffuse functions. Hf to Hg instead have cc-pwCVTZ-PP and cc-pwCVQZ-PP, with core potentials. The valence is correlated, with any shells just under it, and the rest is frozen. It isn't extrapolated to a complete basis.", "thermal_terms": "An ideal gas at 1 bar, of rigid rotors with PBE0-D3(BJ)'s unscaled harmonic vibrations. The entropy of modes under about 100 cm⁻¹ is damped by Grimme's formula. Only one conformer counts, so entropies and free energies of floppy molecules are rough. All the methods share these terms, and the spin–orbit shift.", "charges_and_bond_orders": "Intrinsic charges and spin populations come from the DFT code's own form of intrinsic atomic orbitals, and bond orders are Wiberg–Mayer indices in similar orbitals.", "spin_orbit_coupling": "Only degenerate radicals' first-order lowering is counted, from their PBE0 orbitals, or for a free atom from the DFT code's built-in PBE atom."}, "check_against_measurements": "This reaction counts as unchecked, as the check had too few cases like it. On 25 measured binding enthalpies of neutral ligands (mostly CO on transition metals, and amines and ethers on group 13), ωB97M-V is off by a mean of 13 kJ/mol (12%), and misses the marks that were set beforehand.", "check_of_the_search": "Of 139 random reactions that were searched again, with 2.5 times the effort and other random starts, 0 of 263 species and 2 of 32 saddles came out over 4 kJ/mol lower. The largest fall in a barrier was 41 kJ/mol (13%). The reaction enthalpies moved by a mean of 0.1 kJ/mol (0.04%). That leaves out 1 whose repeat hadn't ended.", "products_less_reactants": {"enthalpy_at_298_K_kJ_per_mol": {"ωB97M-V": 6.2, "PBE0-D3(BJ)": 7.0, "r²SCAN-D4": 5.6, "ωB97M(2)": 5.5, "CCSD(T)": 6.1}, "agreement": "The 5 values agree on its sign. They span 1 kJ/mol, or 23% of ωB97M-V's.", "its_parts_kJ_per_mol": {"ωB97M-V electronic energy": 9.9, "spin–orbit shift": 0.0, "PBE0-D3(BJ) zero-point energy": -1.8, "heating to 298 K": -1.9}, "PBE0-D3(BJ)_entropy_at_298_K_J_per_mol_K": 105, "ωB97M-V_Gibbs_energy_at_1_bar_kJ_per_mol": {"298 K": -25, "500 K": -49, "700 K": -74}, "D3(BJ)_dispersion's_part_of_PBE0's_value_kJ_per_mol": 7.3}, "the_broken_bond_in_PBE0-D3(BJ)": {"ligand": "CO", "binds": "not bonded to the centre", "distances_Å": {"Zn–C": 3.067}, "bond_order": 0.0, "ligand's_intrinsic_charge_e": 0.0, "ligand's_Bader_charge_e": 0.01, "electronic_energy_to_part_the_unrelaxed_fragments_kJ_per_mol": 11, "their_relaxation_afterwards_kJ_per_mol": {"the rest": 0, "the ligand": 0}}, "ceilings_on_the_rate": {"method": "A rough ceiling, as no path was searched: the equilibrium constant, times the rate at which the two products would rejoin if every collision of hard spheres 5 Å across did so, and at most kT/h. A barrier to rejoining, a change of spin or the need to line up makes the real rate lower, perhaps by powers of ten. It's the forward rate alone, in the high-pressure limit, so a small molecule at a reactor's pressure can be far slower, and a surface far faster. The rates aren't checked against measurements, and an error of 10 kJ/mol changes one 8-fold at 300 °C. The methods share their entropies, whose error can be tenfold too, and isn't in the spread.", "200 °C": "In every method it's at the cap that kT/h sets, 10^13.0 per s, so the energies don't limit it.", "300 °C": "In every method it's at the cap that kT/h sets, 10^13.1 per s, so the energies don't limit it.", "400 °C": "In every method it's at the cap that kT/h sets, 10^13.1 per s, so the energies don't limit it."}, "species": [{"species": "ZnEt2(CO)", "name": "carbonyldiethylzinc", "formula": "C5H10OZn", "spin": "singlet", "starts_relaxed": {"by the learned potential": 48, "by DFT, until clearly higher": 5}, "in_PBE0-D3(BJ)": {"bonds_to_the_centre": [{"ligand": "Et", "count": 2, "distances_Å": {"Zn–C": 1.944}, "bond_order": 0.54, "relaxed_force_constant_N_per_m": 213, "ligand's_intrinsic_charge_e": -0.58}, {"ligand": "CO", "count": 1, "binds": "not bonded to the centre", "distances_Å": {"Zn–C": 3.067}, "bond_order": 0.0, "ligand's_intrinsic_charge_e": 0.0}], "angles_degrees": {"C–Zn–C": [176]}, "centre's_charge_e": {"intrinsic": 1.16, "Bader": 0.81}, "dipole_moment_D": 0.33, "highest_filled_level_eV": -6.45, "orbital_gap_eV": 5.29, "zero_point_energy_kJ_per_mol": 353.0, "entropy_at_298_K_J_per_mol_K": 470, "strongest_harmonic_infrared_bands_[cm⁻¹,km/mol]": [[573, 38], [2244, 106], [3022, 163], [3080, 95], [3099, 93]], "atoms_Å": "Zn 0.000 0.000 0.000; C 2.006 1.654 1.416; C 1.422 1.325 0.044; H 1.247 2.041 2.100; H 2.796 2.410 1.358; H 2.443 0.773 1.893; H 1.035 2.238 -0.422; H 2.219 0.977 -0.624; C -1.055 -2.733 0.182; C -1.439 -1.297 -0.169; H -0.677 -2.817 1.205; H -1.904 -3.420 0.102; H -0.271 -3.118 -0.475; H -1.827 -1.256 -1.193; H -2.267 -0.966 0.468; C 0.058 -0.664 2.993; O -0.233 -0.721 4.076"}}, {"species": "ZnEt2", "name": "diethylzinc (DEZ)", "formula": "C4H10Zn", "spin": "singlet", "starts_relaxed": {"by the learned potential": 32, "by DFT, until clearly higher": 2}, "in_PBE0-D3(BJ)": {"bonds_to_the_centre": [{"ligand": "Et", "count": 2, "distances_Å": {"Zn–C": 1.941}, "bond_order": 0.54, "relaxed_force_constant_N_per_m": 216, "ligand's_intrinsic_charge_e": -0.57}], "angles_degrees": {"C–Zn–C": [179]}, "centre's_charge_e": {"intrinsic": 1.14, "Bader": 0.8}, "dipole_moment_D": 0.19, "highest_filled_level_eV": -6.54, "orbital_gap_eV": 6.18, "zero_point_energy_kJ_per_mol": 337.9, "entropy_at_298_K_J_per_mol_K": 377, "strongest_harmonic_infrared_bands_[cm⁻¹,km/mol]": [[576, 42], [637, 30], [3025, 164], [3084, 71], [3103, 85]], "atoms_Å": "Zn 0.000 0.000 0.000; C -0.057 -0.096 -2.931; C 0.087 0.854 -1.741; H -0.003 0.433 -3.888; H 0.727 -0.857 -2.943; H -1.013 -0.626 -2.916; H -0.689 1.626 -1.784; H 1.038 1.394 -1.808; C -1.222 -1.904 1.866; C -0.102 -0.873 1.731; H -1.123 -2.713 1.138; H -1.236 -2.369 2.857; H -2.208 -1.458 1.711; H -0.213 -0.099 2.498; H 0.866 -1.345 1.932"}}, {"species": "CO", "name": "carbon monoxide", "formula": "CO", "smiles": "[C-]#[O+]", "spin": "singlet"}], "notes_on_the_results": {"remarks": ["In the lowest form found, CO is only loosely held, over 1.3 times the sum of the covalent radii from the centre."]}, "run_times": ["search over shapes, conformers and spins, with the learned potential OrbMol-v2, 3 runs (2 to 17 atoms): 11 to 65 s each on 4 vCPUs (AMD EPYC, Intel Xeon).", "PBE0-D3(BJ) relaxations and vibrations, in the DFT code (17 atoms): 239 s on 8 vCPUs (AMD EPYC).", "single points in four functionals, with PBE0's charges and bond orders, in the DFT code (17 atoms): 100 s on 8 vCPUs (AMD EPYC).", "PBE0-D3(BJ) relaxations and vibrations, in the DFT code, 2 runs (2 to 15 atoms): 6 to 100 s each on 4 vCPUs (AMD EPYC).", "single points in four functionals, with PBE0's charges and bond orders, in the DFT code, 2 runs (2 to 15 atoms): 9 to 84 s each on 4 vCPUs (AMD EPYC).", "CCSD(T) in a triple-zeta basis, and MP2 in a quadruple-zeta one, in the DFT code, 2 runs (15 to 17 atoms): 62 to 271 s each on 16 vCPUs (AMD EPYC).", "CCSD(T) in a triple-zeta basis, and MP2 in a quadruple-zeta one, in the DFT code (2 atoms): 3 s on 4 vCPUs (AMD EPYC).", "PBE0-D3(BJ) single points of the two unrelaxed fragments, in the DFT code (15 atoms): 12 s on 4 vCPUs (AMD EPYC)."]}